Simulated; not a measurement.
{"material": "amorphous Sn₂Ta₂O₉ on GaN", "family": "amorphous insulators on GaN and silicon carbide", "design": {"channel": "GaN", "host": "Ta", "guest": "Sn", "share": 0.5, "nitrogen": 0}, "what": "one cell of amorphous Sn₂Ta₂O₉", "formula": "Sn16Ta16O72", "method": "Quenched from the melt with the learned potential PET-MAD, which also gave the vibrations, and relaxed with its cell in r²SCAN (our DFT code). The gap with vibrations is from one snapshot, so its difference from the gap at rest is noisy. A gap is at Γ. It passes over one filled level for every 20 anions, and up to as many empty ones that are spread over fewer than ten atoms. The optical permittivity is from r²SCAN in VASP.", "check_against_measurements": {"summary": "Barriers for holes were compared with 18 photoemission values from three groups, mostly of simple oxides on GaN. A change of insulator within one group's values was 0.63 eV off, against 1.03 eV for predicting no change, but among the metal oxides alone it was hardly better than predicting no change. Barriers for electrons failed the same check (1.6 eV off, no better than no change), and oxynitrides, the interface's own dipole and the other properties are unchecked.", "properties": {"barrier for holes": {"bar": "missed, with an error in a change of 0.63 eV, where 0.5 was allowed and predicting no change gives 1.03", "least_change_taken_as_resolved": "0.65 eV"}}, "failed": {"barrier for electrons": "an error in a change of 1.63 eV, against a bar of 0.50 and 1.60 for predicting no change"}}, "known_limit": "Against 12 measured cases on GaN and SiC, ten of this method's conduction edges were within about 0.8 eV, as often high as low. MgO's was about 3 eV too low, and that of an oxide of Al and Ti 1.5 eV too high. So a change in the barrier for electrons between insulators was no better than predicting none.", "caveats": ["By our own rule, a cell is partly crystallised if its cations' strongest Bragg peak is over half a perfect crystal's. Glassy ones have 0.15 to 0.4 of it, and some lie between.", "The hybrid's gaps of these glasses can miss those of real films by about 2 eV either way. Silica's is 9.9 eV against a measured 8.9 (Afanas'ev and Stesmans, 2000), and MgO's barriers on GaN are 2.3 eV for holes and 0.1 for electrons, against a measured 1.2 and 2.8 (Supardan and colleagues, 2019)."], "quench_ps": 15.0, "partly_crystallised": false, "density_g_cm3": 6.803, "optical_permittivity_zz": 3.952, "gap_ev": {"r2scan": 3.019, "hse06": 4.088, "dielectric_dependent_pbe0": 4.867, "dielectric_dependent_pbe0_with_vibrations": 4.572}, "cations": {"Sn": {"anions_around": 5.5, "median_bond_angstrom": 2.045}, "Ta": {"anions_around": 5.625, "median_bond_angstrom": 1.963}}, "largest_force_left_ev_angstrom": 0.053, "structure_from_learned_potential": {"lattice_angstrom": [[11.325, 0.0, 0.0], [0.0, 11.325, 0.0], [0.0, 0.0, 11.325]], "sites_fractional": [["Sn", 0.1947, 0.8506, 0.3704], ["Sn", 0.6892, 0.6029, 0.4147], ["O", 0.3207, 0.8139, 0.5165], ["O", 0.0042, 0.0427, 0.9079], ["O", 0.2826, 0.5577, 0.6741], ["O", 0.7533, 0.2146, 0.9339], ["O", 0.6714, 0.9969, 0.9623], ["Ta", 0.6565, 0.9321, 0.3306], ["O", 0.3631, 0.2721, 0.7012], ["O", 0.3902, 0.8568, 0.7412], ["Sn", 0.4533, 0.4189, 0.3971], ["O", 0.1481, 0.9177, 0.2063], ["O", 0.8233, 0.6625, 0.7514], ["Ta", 0.6511, 0.4277, 0.6803], ["Sn", 0.7083, 0.2565, 0.3608], ["Sn", 0.6363, 0.123, 0.8314], ["O", 0.573, 0.1684, 0.0861], ["O", 0.4074, 0.899, 0.9817], ["O", 0.5744, 0.9117, 0.1866], ["O", 0.2052, 0.4031, 0.9111], ["O", 0.5651, 0.7886, 0.6079], ["Sn", 0.4937, 0.5866, 0.9386], ["Ta", 0.035, 0.9951, 0.0616], ["O", 0.6969, 0.0902, 0.2744], ["Ta", 0.7412, 0.4631, 0.1253], ["O", 0.1396, 0.7334, 0.8058], ["O", 0.9, 0.0642, 0.1283], ["Ta", 0.4511, 0.9149, 0.5915], ["O", 0.2785, 0.4587, 0.441], ["O", 0.3676, 0.0667, 0.5661], ["O", 0.3428, 0.8052, 0.2603], ["O", 0.1328, 0.1351, 0.1049], ["O", 0.4958, 0.6976, 0.0857], ["O", 0.4594, 0.6046, 0.4425], ["Ta", 0.8307, 0.9555, 0.6314], ["O", 0.9546, 0.8467, 0.6782], ["Ta", 0.9939, 0.6638, 0.4063], ["Ta", 0.4866, 0.2022, 0.5954], ["O", 0.0363, 0.6323, 0.5858], ["O", 0.8597, 0.4861, 0.0204], ["O", 0.6096, 0.738, 0.3334], ["O", 0.4245, 0.5026, 0.2382], ["Ta", 0.149, 0.2868, 0.0405], ["Ta", 0.6593, 0.712, 0.723], ["O", 0.9612, 0.8395, 0.0609], ["O", 0.0073, 0.4909, 0.3966], ["O", 0.5784, 0.5614, 0.7772], ["Ta", 0.2315, 0.1581, 0.4845], ["O", 0.1558, 0.1938, 0.6226], ["O", 0.0322, 0.8252, 0.4289], ["O", 0.9694, 0.2747, 0.7475], ["O", 0.7316, 0.871, 0.7339], ["O", 0.6689, 0.5842, 0.5902], ["Sn", 0.8702, 0.2283, 0.6062], ["O", 0.5288, 0.9442, 0.437], ["Sn", 0.917, 0.3976, 0.8709], ["Ta", 0.4415, 0.2036, 0.1628], ["O", 0.3687, 0.0652, 0.2086], ["O", 0.7736, 0.3748, 0.5793], ["O", 0.8372, 0.6803, 0.4523], ["Ta", 0.8556, 0.7546, 0.1561], ["O", 0.3283, 0.6659, 0.909], ["O", 0.7651, 0.9384, 0.4839], ["Sn", 0.5844, 0.8498, 0.0181], ["O", 0.8626, 0.214, 0.4327], ["O", 0.1955, 0.0133, 0.4257], ["O", 0.5393, 0.0469, 0.6841], ["O", 0.7625, 0.4243, 0.8032], ["O", 0.1461, 0.3978, 0.1649], ["Sn", 0.746, 0.1309, 0.0882], ["Ta", 0.2635, 0.8527, 0.8476], ["Ta", 0.9854, 0.6913, 0.724], ["O", 0.1893, 0.9686, 0.763], ["O", 0.3772, 0.2508, 0.4611], ["O", 0.2059, 0.1913, 0.884], ["O", 0.7665, 0.592, 0.2262], ["O", 0.8031, 0.861, 0.2641], ["O", 0.7646, 0.1047, 0.6969], ["O", 0.5758, 0.7466, 0.8702], ["O", 0.966, 0.0706, 0.6299], ["O", 0.5139, 0.2826, 0.2881], ["O", 0.597, 0.2686, 0.7244], ["Sn", 0.2989, 0.6272, 0.5198], ["Sn", 0.3085, 0.9214, 0.1273], ["Sn", 0.4598, 0.6717, 0.2586], ["O", 0.0252, 0.5385, 0.8216], ["O", 0.4262, 0.4321, 0.8858], ["O", 0.5189, 0.3875, 0.5634], ["O", 0.995, 0.2977, 0.9884], ["O", 0.1517, 0.2476, 0.3703], ["O", 0.469, 0.1659, 0.8888], ["O", 0.6075, 0.4859, 0.0395], ["Sn", 0.145, 0.4153, 0.336], ["Sn", 0.0857, 0.1178, 0.7669], ["O", 0.6478, 0.4393, 0.3615], ["O", 0.611, 0.1851, 0.4879], ["Sn", 0.2114, 0.5573, 0.8319], ["O", 0.1895, 0.913, 0.9906], ["Ta", 0.3576, 0.2827, 0.863], ["O", 0.7578, 0.302, 0.1878], ["O", 0.3352, 0.2798, 0.0611], ["O", 0.7327, 0.7515, 0.0472], ["O", 0.1863, 0.6659, 0.3877], ["O", 0.9815, 0.6717, 0.239]]}, "structure_after_r2scan": {"lattice_angstrom": [[11.665, -0.074, -0.211], [-0.074, 11.27, 0.025], [-0.211, 0.025, 11.045]], "sites_fractional": [["Sn", 0.1938, 0.8492, 0.3728], ["Sn", 0.705, 0.6046, 0.405], ["O", 0.3192, 0.8132, 0.515], ["O", 0.0076, 0.0439, 0.906], ["O", 0.273, 0.5559, 0.6763], ["O", 0.7543, 0.2176, 0.9368], ["O", 0.666, 0.9993, 0.9626], ["Ta", 0.6549, 0.9326, 0.3354], ["O", 0.3679, 0.2737, 0.6888], ["O", 0.388, 0.864, 0.7444], ["Sn", 0.4333, 0.4201, 0.3907], ["O", 0.1502, 0.9192, 0.2073], ["O", 0.8206, 0.6592, 0.7572], ["Ta", 0.6533, 0.426, 0.6718], ["Sn", 0.7151, 0.2627, 0.3714], ["Sn", 0.6353, 0.1265, 0.832], ["O", 0.5768, 0.1676, 0.0885], ["O", 0.403, 0.8994, 0.9846], ["O", 0.5693, 0.9093, 0.1884], ["O", 0.2124, 0.3999, 0.9047], ["O", 0.5561, 0.7838, 0.6135], ["Sn", 0.4936, 0.5842, 0.9379], ["Ta", 0.0347, 0.9986, 0.0659], ["O", 0.6991, 0.0887, 0.2789], ["Ta", 0.7367, 0.4617, 0.1375], ["O", 0.139, 0.7318, 0.8109], ["O", 0.9043, 0.0686, 0.1274], ["Ta", 0.4511, 0.9141, 0.5931], ["O", 0.2694, 0.4566, 0.4409], ["O", 0.3692, 0.0661, 0.5568], ["O", 0.338, 0.8022, 0.2582], ["O", 0.1419, 0.1345, 0.1065], ["O", 0.5021, 0.6955, 0.0871], ["O", 0.445, 0.605, 0.4433], ["Ta", 0.8295, 0.9542, 0.6423], ["O", 0.9496, 0.8457, 0.6927], ["Ta", 0.994, 0.6666, 0.4102], ["Ta", 0.4862, 0.2004, 0.5846], ["O", 0.0257, 0.6267, 0.5959], ["O", 0.8516, 0.4747, 0.0287], ["O", 0.6082, 0.7359, 0.3423], ["O", 0.423, 0.5079, 0.2318], ["Ta", 0.1615, 0.2863, 0.0394], ["Ta", 0.6589, 0.7088, 0.7243], ["O", 0.9614, 0.8437, 0.0589], ["O", 0.0023, 0.4908, 0.3917], ["O", 0.5879, 0.552, 0.7778], ["Ta", 0.2288, 0.159, 0.4826], ["O", 0.1567, 0.1932, 0.6222], ["O", 0.0398, 0.8248, 0.4394], ["O", 0.9731, 0.2787, 0.7508], ["O", 0.7304, 0.8665, 0.741], ["O", 0.6705, 0.5835, 0.582], ["Sn", 0.8701, 0.228, 0.612], ["O", 0.529, 0.9416, 0.4377], ["Sn", 0.916, 0.3941, 0.8813], ["Ta", 0.451, 0.204, 0.1648], ["O", 0.3749, 0.0674, 0.2158], ["O", 0.7599, 0.3606, 0.5577], ["O", 0.8431, 0.6866, 0.4575], ["Ta", 0.8498, 0.7637, 0.1517], ["O", 0.3307, 0.6624, 0.9092], ["O", 0.7625, 0.9329, 0.4909], ["Sn", 0.5779, 0.8516, 0.0159], ["O", 0.865, 0.2036, 0.436], ["O", 0.1876, 0.0136, 0.4288], ["O", 0.5402, 0.0477, 0.6809], ["O", 0.7755, 0.4167, 0.7841], ["O", 0.1665, 0.4023, 0.164], ["Sn", 0.7482, 0.1326, 0.0957], ["Ta", 0.2633, 0.8536, 0.8489], ["Ta", 0.9786, 0.6877, 0.7354], ["O", 0.1869, 0.9646, 0.7564], ["O", 0.3731, 0.2492, 0.4454], ["O", 0.2123, 0.1887, 0.8808], ["O", 0.7662, 0.6102, 0.2166], ["O", 0.7966, 0.8664, 0.2617], ["O", 0.765, 0.1052, 0.7025], ["O", 0.5683, 0.7415, 0.8666], ["O", 0.9619, 0.0691, 0.6365], ["O", 0.5197, 0.2979, 0.2864], ["O", 0.5958, 0.2697, 0.7187], ["Sn", 0.2946, 0.6265, 0.5206], ["Sn", 0.3069, 0.9283, 0.1302], ["Sn", 0.4587, 0.6771, 0.262], ["O", 0.0227, 0.5391, 0.8399], ["O", 0.4293, 0.4291, 0.8845], ["O", 0.5228, 0.3868, 0.5472], ["O", 0.0081, 0.2993, 0.9948], ["O", 0.1411, 0.2462, 0.3683], ["O", 0.4708, 0.1676, 0.8844], ["O", 0.6081, 0.4828, 0.0433], ["Sn", 0.1345, 0.4148, 0.3346], ["Sn", 0.0891, 0.1138, 0.7654], ["O", 0.6854, 0.4444, 0.333], ["O", 0.6062, 0.1802, 0.4801], ["Sn", 0.2055, 0.5596, 0.8359], ["O", 0.1906, 0.9167, 0.9898], ["Ta", 0.3598, 0.2809, 0.8552], ["O", 0.7626, 0.2956, 0.1917], ["O", 0.3432, 0.2754, 0.0594], ["O", 0.7314, 0.7672, 0.0356], ["O", 0.1785, 0.6635, 0.3884], ["O", 0.9749, 0.6813, 0.2408]]}, "run_times": ["r²SCAN and HSE06 on the channel's crystal in our DFT code (4 atoms): 11 s on 16 vCPUs (Intel Xeon).", "melt, quench and vibrations of the glass with PET-MAD, 6 runs (104 atoms): 1,680 to 3,561 s each on 4 vCPUs (AMD EPYC).", "r²SCAN relaxation of the glass in our DFT code, 6 runs (104 atoms): 320 to 1,345 s each on 16 vCPUs (Intel Xeon).", "levels of the glass in our DFT code, once with HSE06 and twice with dielectric-dependent PBE0, 6 runs (104 atoms): 347 to 1,735 s each on 16 vCPUs (Intel Xeon).", "melt and quench of the insulator on the channel with PET-MAD, 10 runs (281 atoms): 1,075 to 1,643 s each on 16 vCPUs (AMD EPYC).", "r²SCAN relaxation of the stack in our DFT code, 10 runs (371 atoms): 473 to 1,008 s each on 16 vCPUs (Intel Xeon)."]}